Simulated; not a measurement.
{"series": "Permittivity and gap: anatase TiO₂ with 1 Zr for Ti in 8 formula units, as a (hkl) film at 0% biaxial strain", "what_changes": "the film's plane", "about": "These values are gathered from the members' own records, and the series may have further members that aren't given here. A pair of members is compared in the methods that have both. The methods disagree on it if two put it in opposite orders, each by more than any stated margin, and it's otherwise too close to tell if one is within that margin. Signs are counted likewise. A percentage is null where the mean size is within the margin. Agreement between methods doesn't show that they're right.", "quantities": [{"quantity": "1000 over the static permittivity normal to the film", "methods_and_checks": ["DFT in VASP at 0 K, in small ordered cells, from structures that the learned potential PET-MAD proposed. Each functional has its own relaxations. A ferroelectric cell's permittivity is that of one frozen domain. So a dopant or strain that makes it more polar can lower it here, and yet raise it at room temperature, by bringing the Curie point nearer. No such permittivity has a check against measurements. Of the checks against measurements that bear on such cells, r²SCAN+rVV10 passed 1 and missed 4, as the members' records say. It missed the check of changes with doping and alloying. A doped cell is one arrangement in one shape of cell, either of which can decide the sign of a change."], "members": [{"member": "(001)", "r²SCAN+rVV10": 38.8, "PBEsol": 36.6, "LDA": 39.8}, {"member": "(101)", "r²SCAN+rVV10": 13.9, "PBEsol": 11.7, "LDA": 17.2}], "agreement": {"margin": 0.5, "all methods": {"on_each_member's_sign": {"agree": 2, "disagree": 0}, "on_each_pair's_order": {"agree": 1, "disagree": 0}}, "PBEsol against r²SCAN+rVV10": {"on_each_member's_sign": {"agree": 2, "disagree": 0}, "on_each_pair's_order": {"agree": 1, "disagree": 0}, "mean_difference": -2.2, "mean_absolute_difference_as_percent_of_the_mean_size": 8.3, "mean_absolute_difference_in_changes_between_members_as_percent_of_their_mean_size": 0.0}, "LDA against r²SCAN+rVV10": {"on_each_member's_sign": {"agree": 2, "disagree": 0}, "on_each_pair's_order": {"agree": 1, "disagree": 0}, "mean_difference": 2.15, "mean_absolute_difference_as_percent_of_the_mean_size": 8.2, "mean_absolute_difference_in_changes_between_members_as_percent_of_their_mean_size": 9.2}}}, {"quantity": "1000 over the mean static permittivity", "methods_and_checks": ["DFT in VASP at 0 K, in small ordered cells, from structures that the learned potential PET-MAD proposed. Each functional has its own relaxations. A ferroelectric cell's permittivity is that of one frozen domain. So a dopant or strain that makes it more polar can lower it here, and yet raise it at room temperature, by bringing the Curie point nearer. No such permittivity has a check against measurements. Of the checks against measurements that bear on such cells, r²SCAN+rVV10 passed 1 and missed 4, as the members' records say. It missed the check of changes with doping and alloying. A doped cell is one arrangement in one shape of cell, either of which can decide the sign of a change."], "members": [{"member": "(001)", "r²SCAN+rVV10": 16.3, "PBEsol": 13.9, "LDA": 19.8}, {"member": "(101)", "r²SCAN+rVV10": 16.3, "PBEsol": 13.9, "LDA": 19.8}], "agreement": {"margin": 0.4, "all methods": {"on_each_member's_sign": {"agree": 2, "disagree": 0}, "on_each_pair's_order": {"agree": 0, "disagree": 0, "too_close_to_tell": 1}}, "PBEsol against r²SCAN+rVV10": {"on_each_member's_sign": {"agree": 2, "disagree": 0}, "on_each_pair's_order": {"agree": 0, "disagree": 0, "too_close_to_tell": 1}, "mean_difference": -2.4, "mean_absolute_difference_as_percent_of_the_mean_size": 14.7, "mean_absolute_difference_in_changes_between_members_as_percent_of_their_mean_size": null}, "LDA against r²SCAN+rVV10": {"on_each_member's_sign": {"agree": 2, "disagree": 0}, "on_each_pair's_order": {"agree": 0, "disagree": 0, "too_close_to_tell": 1}, "mean_difference": 3.5, "mean_absolute_difference_as_percent_of_the_mean_size": 21.5, "mean_absolute_difference_in_changes_between_members_as_percent_of_their_mean_size": null}}}, {"quantity": "the permittivity between fields of ±1 MV/cm normal to the film", "methods_and_checks": ["DFT in VASP at 0 K, in small ordered cells, from structures that the learned potential PET-MAD proposed. Each functional has its own relaxations. Of the checks against measurements that bear on such cells, r²SCAN+rVV10 passed none and missed 1, as the members' records say. A doped cell is one arrangement in one shape of cell, either of which can decide the sign of a change."], "members": [{"member": "(001)", "r²SCAN+rVV10": 25.8, "PBEsol": 27.2, "LDA": 25.1}, {"member": "(101)", "r²SCAN+rVV10": 66.6, "PBEsol": 74.0, "LDA": 56.8}], "agreement": {"margin": 1.7, "all methods": {"on_each_member's_sign": {"agree": 2, "disagree": 0}, "on_each_pair's_order": {"agree": 1, "disagree": 0}}, "PBEsol against r²SCAN+rVV10": {"on_each_member's_sign": {"agree": 2, "disagree": 0}, "on_each_pair's_order": {"agree": 1, "disagree": 0}, "mean_difference": 4.4, "mean_absolute_difference_as_percent_of_the_mean_size": 9.5, "mean_absolute_difference_in_changes_between_members_as_percent_of_their_mean_size": 14.7}, "LDA against r²SCAN+rVV10": {"on_each_member's_sign": {"agree": 2, "disagree": 0}, "on_each_pair's_order": {"agree": 1, "disagree": 0}, "mean_difference": -5.25, "mean_absolute_difference_as_percent_of_the_mean_size": 11.4, "mean_absolute_difference_in_changes_between_members_as_percent_of_their_mean_size": 22.3}}}, {"quantity": "the gap, in eV", "methods_and_checks": ["DFT in VASP at 0 K, in small ordered cells, from structures that the learned potential PET-MAD proposed. Each functional has its own relaxations, but for the hybrids and any G₀W₀, which are on the r²SCAN+rVV10 structures. Of the checks against measurements that bear on such cells, HSE06 passed 1 and missed none, as the members' records say. A doped cell is one arrangement in one shape of cell, either of which can decide the sign of a change."], "members": [{"member": "(001)", "r²SCAN+rVV10": 2.54, "PBEsol": 2.15, "LDA": 2.12, "HSE06": 3.68, "dielectric-dependent hybrid": 3.56}, {"member": "(101)", "r²SCAN+rVV10": 2.54, "PBEsol": 2.15, "LDA": 2.12, "HSE06": 3.68, "dielectric-dependent hybrid": 3.56}], "agreement": {"margin": 0.02, "all methods": {"on_each_member's_sign": {"agree": 2, "disagree": 0}, "on_each_pair's_order": {"agree": 0, "disagree": 0, "too_close_to_tell": 1}}, "PBEsol against r²SCAN+rVV10": {"on_each_member's_sign": {"agree": 2, "disagree": 0}, "on_each_pair's_order": {"agree": 0, "disagree": 0, "too_close_to_tell": 1}, "mean_difference": -0.39, "mean_absolute_difference_as_percent_of_the_mean_size": 15.4, "mean_absolute_difference_in_changes_between_members_as_percent_of_their_mean_size": null}, "LDA against r²SCAN+rVV10": {"on_each_member's_sign": {"agree": 2, "disagree": 0}, "on_each_pair's_order": {"agree": 0, "disagree": 0, "too_close_to_tell": 1}, "mean_difference": -0.42, "mean_absolute_difference_as_percent_of_the_mean_size": 16.5, "mean_absolute_difference_in_changes_between_members_as_percent_of_their_mean_size": null}, "HSE06 against r²SCAN+rVV10": {"on_each_member's_sign": {"agree": 2, "disagree": 0}, "on_each_pair's_order": {"agree": 0, "disagree": 0, "too_close_to_tell": 1}, "mean_difference": 1.14, "mean_absolute_difference_as_percent_of_the_mean_size": 44.9, "mean_absolute_difference_in_changes_between_members_as_percent_of_their_mean_size": null}, "dielectric-dependent hybrid against r²SCAN+rVV10": {"on_each_member's_sign": {"agree": 2, "disagree": 0}, "on_each_pair's_order": {"agree": 0, "disagree": 0, "too_close_to_tell": 1}, "mean_difference": 1.02, "mean_absolute_difference_as_percent_of_the_mean_size": 40.2, "mean_absolute_difference_in_changes_between_members_as_percent_of_their_mean_size": null}}}]}